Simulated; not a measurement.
{"formula": "Ti2VAg", "space_group": "P4/mmm", "property": "magnetic moments under pressure", "method": {"name": "r²SCAN, from cells of slightly less and more volume with the shape and atoms relaxed, at 0 K", "program": "dft", "known_error": "In our tests of r²SCAN on three strongly magnetic metals, the net moment's fall with pressure was within 12% of the measured one in two of them, but three times too small in YFe₂, and in 29 crystals whose d ln m/d ln V was 1 or more, another meta-GGA found no magnetic order in half, and typically differed by a factor of two in the rest."}, "notes": ["The remaining notes are on the crystal's structure and ground state.", "r²SCAN can give a metal moments that are too large, or that the real one lacks, and can choose the wrong order."], "caution": "The crystal's structure or ground state is in some doubt; see the notes after the results.", "values": {"log_moment_slope_with_log_volume": 2.88, "hydrostatic_bulk_modulus_GPa": 113}, "structure": {"cell": {"a": 3.103, "c": 6.792}, "sites": [["Ti", "2g", 0, 0, 0.2246], ["V", "1c", 0.5, 0.5, 0], ["Ag", "1d", 0.5, 0.5, 0.5]], "relaxed_in": "r²SCAN", "starting_structure": "a calculated one from the Alexandria database"}, "ground_state": {"method": "r²SCAN", "program": "dft", "energy_above_hull_meV_per_atom": 43, "magnetic_order": "ferromagnetic", "kind_of_order_is_decided_in_this_method": false}, "notes_on_the_results": {"notes": ["With 2% less and more volume (steps of 0.02 in ln V), and the shape and atoms relaxed, in the same magnetic order, the pressure changes by +2.37 and −2.16 GPa, which is a bulk modulus of 113 GPa. Each 1% of volume changes a by 0.35% and c by 0.30%.", "The integral of the spin density's size, which is 0.60 μB per atom, changes by −5.83% when squeezed and by +5.68% when stretched, so d ln m/d ln V is 2.88. The net moment changes by −0.029 and +0.028 μB per formula unit.", "The remaining notes are on the crystal's structure and ground state.", "The magnetic order is undecided, since the lowest states are too close to rank with confidence."]}, "run_times": {"this_property": ["r²SCAN relaxation in a fixed cell, 5 runs (4 atoms, 3,150 k-points, spin-polarised): from 8 s (1 step) to 18 s (3 steps) on 16 vCPUs (AMD EPYC), summing to 65 s."]}}